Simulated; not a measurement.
{"material": "amorphous Hf₃₉Al₃₆Ti₂₅ oxide", "nominal_atomic_percent": {"Al": 12.77, "Hf": 13.83, "O": 64.54, "Ti": 8.87}, "how_its_cells_were_made": "The learned potential PET-MAD-S 1.6 cooled 6 melts of about 102 atoms (starting temperature 3800 to 4400 K) at 84 to 96 K/ps, with its pressure corrected to DFT's, to 45% of their starting temperature, and then to 300 K in a few ps. VASP, in r²SCAN+rVV10 without spin, then relaxed each glass's atoms and volume at 0 K. Springs kept the hot anions from pairing. So fast a quench leaves more disorder than a real glass has, and the composition may really crystallise or unmix.", "cell": "Number 4 of 6. One cell's values scatter about the glass's.", "atoms_in_the_cell": {"Al": 14, "Hf": 14, "O": 67, "Ti": 9}, "structure": {"method": "A learned potential's quench, last relaxed in r²SCAN+rVV10 by our DFT code.", "cubic_cell_side_angstrom": 10.501, "positions_angstrom": {"Al": [[7.39, 6.5, 9.83], [1.3, 5.71, 1.27], [2.17, 7.64, 9.66], [1.47, 1.79, 3.79], [4.99, 9.04, 2.48], [4.16, 9.05, 7.12], [8.62, 3.79, 8.86], [10.32, 2.69, 0.41], [1.89, 5.02, 4.03], [7.56, 1.39, 9.11], [4.3, 4.24, 6.11], [4.8, 6.71, 8.33], [4.16, 3.18, 3.32], [2.84, 8.16, 3.96]], "Hf": [[9.4, 4.35, 4.1], [10.15, 7.35, 5.31], [5.98, 9.24, 10.22], [9.37, 1.24, 6.37], [7.83, 7.12, 2.41], [2.77, 0.44, 1.31], [1.17, 0.23, 9.17], [1.38, 10.05, 5.97], [5.66, 3.77, 8.84], [6.82, 2.85, 5.54], [7.11, 3.91, 1.77], [6.71, 6.65, 5.7], [4.39, 5.96, 1.29], [4.13, 1.16, 8.16]], "O": [[6.42, 6.99, 3.86], [7.45, 3.56, 3.78], [1.22, 8.06, 6.63], [4.0, 7.51, 2.61], [4.6, 10.01, 1.02], [9.16, 2.23, 9.61], [0.55, 0.98, 7.39], [5.14, 2.08, 4.38], [7.45, 0.87, 5.48], [7.36, 8.18, 8.94], [8.63, 5.22, 2.35], [0.1, 0.86, 4.72], [7.49, 0.18, 10.46], [6.52, 8.55, 1.69], [4.95, 2.86, 7.01], [2.63, 6.31, 0.2], [6.29, 5.7, 8.54], [10.02, 9.44, 9.08], [1.12, 0.48, 2.6], [4.95, 9.72, 8.63], [8.57, 5.9, 5.2], [0.44, 7.2, 1.58], [2.67, 6.53, 4.87], [9.76, 9.76, 1.4], [3.01, 2.09, 2.56], [8.53, 7.45, 0.49], [0.81, 3.45, 3.87], [7.46, 8.59, 6.04], [4.21, 4.41, 10.14], [0.95, 1.4, 0.26], [8.16, 0.32, 7.84], [3.18, 7.67, 8.2], [5.75, 1.71, 9.2], [1.79, 9.18, 10.49], [1.76, 5.47, 8.38], [6.6, 1.87, 1.84], [3.3, 4.0, 4.69], [2.78, 2.86, 8.43], [5.93, 4.75, 5.65], [5.24, 7.6, 6.84], [8.75, 5.5, 9.32], [8.97, 3.04, 5.63], [3.92, 5.38, 7.36], [2.56, 1.09, 5.07], [2.56, 5.17, 2.38], [9.3, 7.21, 7.28], [9.74, 9.56, 6.11], [1.04, 8.74, 4.14], [7.16, 3.65, 10.18], [8.92, 8.32, 3.74], [8.48, 0.23, 3.26], [10.14, 4.01, 7.99], [6.55, 5.88, 0.99], [3.33, 9.04, 5.47], [2.61, 10.19, 7.66], [5.01, 7.32, 10.09], [5.79, 9.8, 3.94], [0.3, 5.91, 3.89], [4.84, 0.2, 6.41], [5.12, 4.26, 2.33], [7.46, 3.0, 7.73], [3.42, 9.83, 3.16], [0.86, 4.18, 0.31], [0.65, 5.71, 6.31], [0.46, 7.13, 9.47], [3.13, 0.87, 9.89], [9.12, 2.58, 1.7]], "Ti": [[10.32, 5.79, 8.16], [7.48, 9.74, 4.64], [10.16, 8.24, 0.32], [8.07, 0.99, 1.6], [4.26, 0.38, 4.71], [2.42, 4.2, 9.47], [10.23, 9.9, 3.15], [8.67, 8.94, 7.83], [2.26, 6.53, 6.73]]}}, "density": {"method": "The volume that VASP's r²SCAN+rVV10 gave after the learned potential's quench.", "known_error": "It was 4% from the measured density (root mean square) in 45 oxide glasses and dense films.", "g_per_cm3": 6.28}, "thermal_conductivity": {"method": "Calculated by the harmonic theory of Allen and Feldman, in r²SCAN+rVV10 without spin, by our plane-wave PAW DFT code. That relaxed the cell's atoms again at its volume, to 0.003 eV/Å, and found its force constants by perturbation theory, at 500 eV and Γ. They were interpolated to 4×4×4 wavevectors, with the long-ranged forces of the Born charges. A mode's diffusivity sums its couplings to the others by the heat flux, and we gave that sum's delta function a Gaussian's standard deviation of 1.3 meV, which is four spacings of the lower half of the modes. The modes have Bose–Einstein statistics, and the structure is frozen at every temperature. Anharmonicity, the long free paths of sound waves, any electrons' heat and a film's interfaces are left out.", "known_error": "It usually reads low, and it failed its check on films. For about 55 bulk oxide glasses at room temperature, it gave a median 0.8 of the measured value, and 0.65 to 1.1 for eight in ten. About a quarter of those were measured as diffusivities, which we multiplied by our own heat capacities. For 19 oxide and nitride films the median was 0.8 too, but that range was 0.5 to 1.6, and it predicted the changes between one laboratory's films no better than assuming none. In–Zn and In–Ga–Zn oxides read 0.45 to 0.75, and no oxide of Hf or Zr could be checked. Other temperatures are nearly unchecked, and the cold values can be much lower still, as Si₃N₄'s was at 100 K.", "at_300_k_w_per_m_k": 0.998, "along_x_y_and_z_at_300_k_w_per_m_k": [1.01, 0.992, 0.99], "by_temperature_w_per_m_k": {"100 K": 0.399, "150 K": 0.609, "200 K": 0.778, "250 K": 0.905, "300 K": 0.998, "400 K": 1.12, "500 K": 1.19, "600 K": 1.23}}, "dielectric_response": {"method": "Perturbation theory in r²SCAN+rVV10 by our DFT code, on a shifted 2×2×2 mesh, with the ions' part from the harmonic modes at Γ. One soft mode can dominate that part in a cell.", "known_error": "These weren't themselves checked against measurements. In 356 oxide cells both constants were a median 2% above those of a method in VASP, whose static constant erred by about 25% against measured oxides. That one was 1.6 to 1.8 times too high for five of nine films with much La or Zr, and only 0.4 to 0.6 of the four highest measured constants, those of Nb₂O₅, SrTa₂O₆, LaLuO₃ and a bismuth borate.", "electronic_dielectric_constant": 4.24, "static_dielectric_constant": 17.7, "mean_born_charges_e": {"Al": 3.05, "Hf": 5.07, "O": -2.33, "Ti": 4.67}}, "run_times": ["r²SCAN+rVV10 relaxation, perturbation theory with a field and Allen–Feldman sums in our DFT code (104 atoms): 703 s on 16 vCPUs (AMD EPYC)."]}